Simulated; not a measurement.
{"formula": "Rb2HgBr", "space_group": "Cmcm", "property": "relaxed structure and formation energy", "method": {"name": "r²SCAN+rVV10", "program": "dft"}, "notes": ["A learned potential took the relaxation's first steps, and DFT finished it. No distortion of lower symmetry was looked for, except any that an order of spins or orbitals brings, so the crystal may be unstable against one.", "The values with spin–orbit coupling rest on a further run, with no atom moved. All the others leave it out.", "The hull is built from a list of measured and predicted phases of these elements, in the same method. Most of those were relaxed by a learned potential and then loosely by DFT, which in a few left the potential's cell as it was.", "The states at the Fermi level are averaged over about 0.1 eV.", "A label such as Rb1 counts that element's sites, in the structure's order.", "The formation energy is relative to bcc Rb, solid Hg and solid Br₂.", "Our list of phases has no other structure of this formula, so none was compared."], "values": {"formation_energy_eV_per_atom": -1.065, "energy_above_hull_meV_per_atom": 41, "cohesive_energy_eV_per_atom": 2.04, "band_gap_eV": 0.0, "states_at_fermi_level_per_eV_per_atom": 0.42, "unenhanced_sommerfeld_coefficient_mJ_per_K2_per_mol_of_atoms": 0.99, "density_g_per_cm3": 4.47, "volume_Å3_per_atom": 41.92, "magnetic_order": "none", "formation_energy_with_spin_orbit_eV_per_atom": -1.075, "band_gap_with_spin_orbit_eV": 0.0, "states_at_fermi_level_with_spin_orbit_per_eV_per_atom": 0.39, "dimensions_of_bonding": 3, "is_polar": false, "nearest_neighbours_Å": {"Hg–Hg": 2.95, "Rb–Br": 3.38}, "neighbours": {"Rb1": "1 Br at 3.38 Å and 6 Hg (4 at 3.66 and 2 at 3.70 Å)", "Rb2": "5 Br (1 at 3.39 and 4 at 3.48 Å) [RbBr₅ square pyramid]", "Hg": "2 Hg at 2.95 Å (113° apart) and 6 Rb (4 at 3.66 and 2 at 3.70 Å)", "Br": "6 Rb (1 at 3.38, 1 at 3.39 and 4 at 3.48 Å) [BrRb₆ octahedron, angles 87 to 93°]"}, "lowest_mixture_of_other_formulas": [{"formula": "RbBr", "space_group": "Pm-3m", "share_of_atoms": 0.5, "formation_energy_eV_per_atom": -1.985, "structure_is_from": "the Materials Project"}, {"formula": "RbHg", "space_group": "P-1", "share_of_atoms": 0.5, "formation_energy_eV_per_atom": -0.228, "structure_is_by_analogy": true}], "energy_above_that_mixture_meV_per_atom": 41}, "structure": {"cell": {"a": 4.925, "b": 27.71, "c": 4.915}, "sites": [["Rb", "4c", 0, 0.0702, 0.25], ["Rb", "4c", 0, 0.3148, 0.25], ["Hg", "4c", 0, 0.4707, 0.25], ["Br", "4c", 0, 0.1923, 0.25]], "relaxed_in": "r²SCAN+rVV10", "before_relaxation": {"source": "a calculated one from the Alexandria database", "space_group": "Cmcm", "cell": {"a": 4.981, "b": 28.795, "c": 5.126}, "sites": [["Rb", "4c", 0, 0.0702, 0.25], ["Rb", "4c", 0, 0.3114, 0.25], ["Hg", "4c", 0, 0.4715, 0.25], ["Br", "4c", 0, 0.191, 0.25]]}}, "notes_on_the_results": {"notes": ["The RbBr in the mixture lies 3 meV per atom below its usual form, which is in space group Fm-3m (COD 9009737).", "No moments survive from a start with parallel spins. The first, coarse run had moments, which died in the relaxation."], "on_the_method": {"known_error": "On compounds with a large volume per atom in our tests, it missed measured formation enthalpies by 0.06 eV per atom and volumes by 1.7% on average. Its competing phases and elements may have used any of our builds. Put on one zero, their energies agreed within 0.13 meV per atom in nine of ten, but about one magnetic run in fifty ended in another state."}}, "run_times": {"relaxation_and_ground_state": ["The learned potential PET-MAD, first guess at the structure, which DFT may not use (8 atoms): 11 s on 4 vCPUs (Intel Xeon).", "r²SCAN+rVV10 single point, 3 runs (8 atoms): from 14 s (30 k-points, spin-polarised) to 15 s (100 k-points, spin-polarised, light settings) on 4 vCPUs (Intel Xeon), summing to 43 s.", "r²SCAN+rVV10 relaxation, 3 runs (8 atoms): from 24 s (256 k-points, 5 steps) to 34 s (120 k-points, spin-polarised, 7 steps) on 16 vCPUs (Intel Xeon), summing to 92 s.", "r²SCAN+rVV10 single point with band energies (8 atoms, 128 k-points, bands at 150 k-points): 12 s on 16 vCPUs (Intel Xeon).", "r²SCAN+rVV10 single point with density of states (8 atoms, 60 k-points, 480-point k-mesh for the density of states): 9 s on 16 vCPUs (Intel Xeon).", "r²SCAN+rVV10+SOC single point with density of states (8 atoms, 60 k-points, 480-point k-mesh for the density of states): 25 s on 16 vCPUs (Intel Xeon).", "Together these used 40 vCPU-minutes."]}}